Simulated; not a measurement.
{"formula": "SrZn", "space_group": "P6_3/mmc", "property": "optical response and colour of a metal", "method": {"name": "r²SCAN+rVV10", "program": "dft", "known_error": "In our tests on 21 metals, its reflectance near 633 nm missed the measured one by 4 percentage points in the median, but by 19 to 28 in copper, TiN and AuAl₂, and in an earlier test by 38 in VN."}, "notes": ["The spectrum is that of independent particles, without local fields or spin–orbit coupling. The free electrons' damping isn't calculated, but taken as 0.1 eV. The transitions between bands are smeared by 0.1 eV, and their lifetimes, which would smooth peaks and dips, are left out.", "A reflectance is a flat surface's at normal incidence, and the colour is that of its mirror reflection in daylight. They and ε are means over polarisations. The film is free-standing and has that mean ε, and the sunlight is AM1.5G. The sphere is far smaller than the wavelength, and a value for a range is a mean over photon energy.", "These are the figures of the magnetic order that is given, and can change much with that order. The plasma energy and colour can be far off if the moments are false. Local fields would change ε most for light polarised perpendicular to its layers.", "The lowest plasmon is taken as the first energy at which ε₁ rises through zero with an ε₂ under 2, or under 5 if that zero is sharp. The strongest peak of energy loss can lie far higher."], "caution": "The crystal's structure or ground state is in some doubt; see the notes after the results.", "values": {"unscreened_plasma_energy_of_free_electrons_eV": 3.44, "least_unscreened_plasma_energy_over_polarisations_eV": 3.2, "polarisation_of_plasmon_and_onset": "along c", "lowest_plasmon_eV": 4.75, "interband_onset_eV": null, "width_of_clear_window_above_plasmon_eV": 0.0, "reflectance_percent": {"450 nm": 61, "550 nm": 68, "633 nm": 72, "650 nm": 72}, "permittivity_at_633_nm": {"ε1": -11, "ε2": 8.1}, "interband_ε2": {"0.5 eV": 45, "0.75 eV": 45, "1 eV": 37, "1.25 eV": 22, "1.5 eV": 17, "2 eV": 7.3, "3 eV": 2.0, "5 eV": 2.9}, "plasmonic_quality_−ε1/ε2_at_633_nm": 1.4, "colour_CIELAB": {"L*": 86, "a*": 2, "b*": 6, "C*": 6}, "sunlight_absorbed_by_an_opaque_piece_percent": 31, "daylight_through_a_10_nm_film_percent": 52, "width_of_hyperbolic_range_eV": 0.0, "absorption_of_a_small_sphere_in_water_um2_per_um3": {"400 to 700 nm": 53, "700 to 1350 nm": 6.2}, "mean_interband_ε2_from_800_to_2500_nm": 33}, "structure": {"cell": {"a": 4.465, "c": 15.744}, "sites": [["Sr", "4f", "1/3", "2/3", 0.6199], ["Zn", "2b", 0, 0, 0.25], ["Zn", "2c", "1/3", "2/3", 0.25]], "relaxed_in": "r²SCAN+rVV10", "starting_structure": "a calculated one from the Alexandria database"}, "ground_state": {"method": "r²SCAN+rVV10", "program": "dft", "energy_above_hull_meV_per_atom": 0, "magnetic_order": "ferromagnetic", "kind_of_order_is_decided_in_this_method": false}, "notes_on_the_results": {"notes": ["The free electrons' plasma energy is 3.44 eV (3.2 across c and 3.9 along c). The plasmon is given for light polarised along c, where the crystal conducts best. That polarisation's ε₁ first rises through zero at 2.90 eV, but with an ε₂ of 3.1 that is too damped to count as a plasmon. With such a loss a zero counts only if its width is under a fifth of its energy, and this one's width is 1.31 eV. The lowest zero that is sharp, or has little loss, is the plasmon at 4.75 eV. By axis, the lowest plasmons are: none under 8 eV (a zero at 0.58 eV is too damped) across c and 4.75 eV (a zero at 2.90 eV is too damped) along c.", "Up to 8 eV, the mean ε₂ of the transitions between bands has local peaks of 3.1 at 3.8 eV and 3.2 at 5.2 eV. For light polarised along c, the ε₂ of the transitions between bands is already over 1 at 0.3 eV, the lowest energy that is looked at, so no onset is given. It is over 1 at the plasmon, so no clear window, in which it would stay under 1, opens there.", "At 633 nm, by axis, ε is −15 + 10i across c and −4.6 + 3.7i along c. Depending on the polarisation, it reflects 77% across c and 62% along c, a contrast of 15 points.", "Between 0.5 and 5 eV, a small sphere of it in water absorbs with its most prominent peak at 3.08 eV, where its cross-section for each volume is 170 μm² per μm³ and ε is −3.4 + 1.4i for the polarisation that absorbs most. The sphere's plasmon needs ε₁ near −3.5 and a small ε₂.", "From 2.91 eV to 3.82 eV, ε₁ is negative for one polarisation and positive for another, and that is the widest of several such stretches. But to count as hyperbolic it has to be larger in size than ε₂ in both, and no such range is 0.05 eV wide. Within that stretch it comes nearest at 3.32 eV, where ε is −2.0 + 1.6i across c and 1.4 + 3.7i along c.", "The remaining notes are on the crystal's structure and ground state.", "The magnetic order is undecided, since no order with opposed spins was tried. DFT often gives a metal weak moments that the real one lacks, so this one's may not be real."]}, "run_times": {"this_property": ["r²SCAN+rVV10 single point with independent-particle optics (8 atoms, 484 k-points, 138 bands, k·p interpolation between the k-points, spin-polarised): 1.8 min on 16 vCPUs (Intel Xeon)."]}}